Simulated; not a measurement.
{"material": "amorphous Er₀.₅Sc₀.₅O₀.₉₁N₀.₃₉ on GaAs", "family": "amorphous insulators on silicon, germanium and other cubic channels", "design": {"channel": "GaAs", "host": "Sc", "guest": "Er", "share": 0.5, "nitrogen": 0.3}, "what": "one periodic stack of amorphous Er₀.₅Sc₀.₅O₀.₉₁N₀.₃₉ and GaAs(001), with two interfaces", "formula": "Er29Ga48Sc29As40N26O60", "method": "A stack is periodic, with two abrupt interfaces on GaAs(001), and has no native oxide, interlayer, hydrogen or fixed charge. Both of the channel's faces end in Ga. The insulator has just enough extra anions to take the electrons of the faces' cut bonds. The insulator was melted and quenched between the faces by the learned potential PET-MAD, with every mass set to 25 u, under restraints that keep the channel whole, its back bonds free of anions, the anions apart and the film unpolarised. Then r²SCAN relaxed it for up to about eight steps at one k-point, with the channel's inner planes held, and lined up the two sides by the potentials at their atoms. The insulator's edges are medians over 6 cells of the glass alone, which PET-MAD quenched and r²SCAN relaxed. They are from PBE0 with 1/ε∞ of exact exchange, in one snapshot of PET-MAD's zero-point and 300 K vibrations. The channel's edges are HSE06's at r²SCAN's lattice, with the valence edge raised as spin–orbit coupling raises r²SCAN's. The code is our DFT code, but for the channel's lattice and spin–orbit shift and the glass's ε∞, which are VASP's.", "check_against_measurements": {"summary": "This method failed its check, against internal photoemission from one group on 12 channels and photoemission from seven groups on silicon. Between channels, a change in the insulator's conduction edge over the channel's valence edge was 0.68 eV off (root mean square), where 0.5 was allowed and predicting no change gives 0.70. A change of insulator was 0.69 eV off for electrons, against 0.64, and 0.87 for holes, against 0.92. Without silica, both were about twice as far off as predicting no change. Against internal photoemission, the conduction edges of insulators other than silica lay 0.5 eV too low on silicon, on average, and 0.5 eV too high on germanium. Barriers for holes were 0.7 eV too high on average, and Al₂O₃'s and HfO₂'s on silicon 0.9 to 2.3 eV too high. Nine of the alloy channels weren't compared, SiGe among them. The channel's gap, which the barrier for electrons subtracts, is unchecked, as are the density, the permittivity and the bonds.", "properties": {}}, "known_limit": "Where our DFT code holds a lanthanide's 4f shell in the core, it uses pslibrary's PAW files with an added f projector. That projector was set by agreement with VASP, so a repeat in VASP isn't wholly independent.", "caveats": ["The potential feels no long-range field, and it sets where the ions near the interface end up, and so the interface's dipole. Melting eight pairs again in r²SCAN moved their mean barriers by up to 0.7 eV, and the standard errors leave that out.", "A stack has a gap if r²SCAN gives it over 0.3 eV at its one k-point. The others are averaged in, and the mean is unsound if they are the majority.", "The learned potential treated Er as Y. DFT has Er with its 4f shell in the core, so the edges leave out any 4f levels.", "By our own rule, a cell is partly crystallised if its cations' strongest Bragg peak is over half a perfect crystal's. Glassy ones have 0.15 to 0.4 of it, and some lie between.", "The hybrid's gaps of these glasses can miss those of real films by about 2 eV either way. Silica's is 9.9 eV against a measured 8.9 (Afanas'ev and Stesmans, 2000)."], "this_stack": {"electron_barrier_ev": 1.06, "hole_barrier_ev": 1.448, "r2scan_gap_at_one_k_point_ev": 1.539}, "mean_of_all_stacks": {"electron_barrier_ev": 1.32, "hole_barrier_ev": 1.184, "percent_with_a_gap": 80.0}, "partly_crystallised": false, "strongest_bragg_peak_of_the_cations": 0.209, "mean_atom_of_the_channel_faces": {"bonds_to_insulator_anions": 1.875, "bonds_to_insulator_cations": 0.312, "bonds_along_the_face": 0.0, "share_with_under_four_bonds": 0.125}, "largest_force_left_ev_angstrom": 0.548, "quench_ps": 13.8, "structure_from_learned_potential": {"lattice_angstrom": [[11.336, 0.0, 0.0], [0.0, 11.336, 0.0], [0.0, 0.0, 32.321]], "sites_fractional": [["Ga", 0.9374, 0.9974, 0.4424], ["Ga", 0.2497, 0.2705, 0.4349], ["Ga", 0.0198, 0.5119, 0.4457], ["Ga", 0.2119, 0.7199, 0.4277], ["Ga", 0.5149, 0.0213, 0.4416], ["Ga", 0.7304, 0.2471, 0.4383], ["Ga", 0.474, 0.4565, 0.4546], ["Ga", 0.7673, 0.7549, 0.4384], ["As", 0.1217, 0.3865, 0.3919], ["As", 0.3776, 0.1307, 0.3956], ["As", 0.1177, 0.894, 0.3996], ["As", 0.3836, 0.6203, 0.4007], ["As", 0.6148, 0.3845, 0.3983], ["As", 0.8651, 0.1346, 0.392], ["As", 0.6279, 0.8773, 0.3976], ["As", 0.8791, 0.6163, 0.3972], ["Ga", 0.0043, 0.2543, 0.3498], ["Ga", 0.2526, 0.0031, 0.3522], ["Ga", 0.0014, 0.7525, 0.353], ["Ga", 0.2561, 0.5042, 0.3509], ["Ga", 0.5004, 0.2524, 0.3512], ["Ga", 0.7468, 0.9976, 0.3499], ["Ga", 0.5006, 0.7504, 0.3531], ["Ga", 0.7495, 0.5004, 0.3519], ["As", 0.125, 0.125, 0.3069], ["As", 0.375, 0.375, 0.3069], ["As", 0.125, 0.625, 0.3069], ["As", 0.375, 0.875, 0.3069], ["As", 0.625, 0.125, 0.3069], ["As", 0.875, 0.375, 0.3069], ["As", 0.625, 0.625, 0.3069], ["As", 0.875, 0.875, 0.3069], ["Ga", 0.0, 0.0, 0.2631], ["Ga", 0.25, 0.25, 0.2631], ["Ga", 0.0, 0.5, 0.2631], ["Ga", 0.25, 0.75, 0.2631], ["Ga", 0.5, 0.0, 0.2631], ["Ga", 0.75, 0.25, 0.2631], ["Ga", 0.5, 0.5, 0.2631], ["Ga", 0.75, 0.75, 0.2631], ["As", 0.125, 0.375, 0.2192], ["As", 0.375, 0.125, 0.2192], ["As", 0.125, 0.875, 0.2192], ["As", 0.375, 0.625, 0.2192], ["As", 0.625, 0.375, 0.2192], ["As", 0.875, 0.125, 0.2192], ["As", 0.625, 0.875, 0.2192], ["As", 0.875, 0.625, 0.2192], ["Ga", 0.0, 0.25, 0.1754], ["Ga", 0.25, 0.0, 0.1754], ["Ga", 0.0, 0.75, 0.1754], ["Ga", 0.25, 0.5, 0.1754], ["Ga", 0.5, 0.25, 0.1754], ["Ga", 0.75, 0.0, 0.1754], ["Ga", 0.5, 0.75, 0.1754], ["Ga", 0.75, 0.5, 0.1754], ["As", 0.125, 0.125, 0.1315], ["As", 0.375, 0.375, 0.1315], ["As", 0.125, 0.625, 0.1315], ["As", 0.375, 0.875, 0.1315], ["As", 0.625, 0.125, 0.1315], ["As", 0.875, 0.375, 0.1315], ["As", 0.625, 0.625, 0.1315], ["As", 0.875, 0.875, 0.1315], ["Ga", 0.0088, 0.9959, 0.0861], ["Ga", 0.2486, 0.2471, 0.0866], ["Ga", 0.9937, 0.503, 0.0884], ["Ga", 0.2547, 0.7468, 0.0883], ["Ga", 0.4998, 0.0001, 0.0859], ["Ga", 0.7508, 0.2515, 0.0845], ["Ga", 0.5089, 0.4919, 0.0869], ["Ga", 0.75, 0.7474, 0.0865], ["As", 0.1052, 0.3651, 0.0476], ["As", 0.3733, 0.1219, 0.0363], ["As", 0.1434, 0.8703, 0.0406], ["As", 0.3774, 0.615, 0.0437], ["As", 0.6328, 0.384, 0.0383], ["As", 0.8797, 0.1127, 0.0419], ["As", 0.628, 0.8722, 0.0415], ["As", 0.8778, 0.6279, 0.0396], ["Ga", 0.9719, 0.2571, 0.9957], ["Ga", 0.2924, 0.9543, 0.9901], ["Ga", 0.0399, 0.7193, 0.0001], ["Ga", 0.2229, 0.501, 0.0087], ["Ga", 0.5316, 0.2248, 0.9975], ["Ga", 0.7585, 0.993, 0.9944], ["Ga", 0.4704, 0.772, 0.0045], ["Ga", 0.7819, 0.5027, 0.9864], ["O", 0.4936, 0.5315, 0.9036], ["O", 0.3193, 0.2703, 0.8921], ["N", 0.9321, 0.7942, 0.5704], ["O", 0.2269, 0.0199, 0.9394], ["O", 0.6471, 0.3941, 0.6476], ["Sc", 0.4041, 0.4012, 0.9283], ["O", 0.7255, 0.3431, 0.7679], ["O", 0.836, 0.3476, 0.9752], ["O", 0.0202, 0.8101, 0.9506], ["O", 0.3765, 0.6508, 0.5177], ["O", 0.2708, 0.3816, 0.9686], ["Sc", 0.474, 0.5574, 0.5566], ["Sc", 0.6134, 0.9754, 0.6659], ["N", 0.6987, 0.8741, 0.6222], ["O", 0.1476, 0.6045, 0.5654], ["Sc", 0.9355, 0.326, 0.5813], ["O", 0.3604, 0.1045, 0.728], ["Er", 0.5046, 0.1899, 0.8711], ["Sc", 0.2622, 0.5667, 0.7618], ["Sc", 0.8381, 0.8285, 0.6613], ["N", 0.5204, 0.2736, 0.9417], ["O", 0.7651, 0.7432, 0.7851], ["O", 0.8016, 0.2853, 0.4894], ["N", 0.797, 0.9227, 0.9437], ["O", 0.0455, 0.2027, 0.5541], ["Sc", 0.8589, 0.3143, 0.8615], ["Sc", 0.2472, 0.2007, 0.9491], ["Er", 0.0153, 0.6311, 0.7214], ["Sc", 0.1037, 0.4094, 0.6721], ["Sc", 0.0946, 0.4231, 0.937], ["O", 0.1263, 0.6813, 0.7743], ["O", 0.0763, 0.3873, 0.609], ["Er", 0.355, 0.9181, 0.8918], ["Er", 0.7363, 0.5024, 0.5122], ["N", 0.5976, 0.5969, 0.8278], ["O", 0.8171, 0.4983, 0.8431], ["Sc", 0.6251, 0.8872, 0.9186], ["O", 0.3802, 0.0522, 0.8461], ["O", 0.9478, 0.3224, 0.6981], ["Sc", 0.8118, 0.8923, 0.7565], ["Sc", 0.4293, 0.3044, 0.5226], ["Er", 0.5507, 0.7315, 0.7241], ["N", 0.1164, 0.5851, 0.975], ["N", 0.076, 0.2218, 0.9513], ["O", 0.1398, 0.226, 0.7798], ["O", 0.89, 0.5147, 0.7478], ["N", 0.9142, 0.0584, 0.7445], ["O", 0.5438, 0.1948, 0.8017], ["Sc", 0.6714, 0.5188, 0.8827], ["O", 0.8903, 0.8493, 0.4603], ["Er", 0.8909, 0.141, 0.6789], ["O", 0.7081, 0.9771, 0.801], ["Er", 0.0589, 0.9604, 0.596], ["Er", 0.2627, 0.0372, 0.4989], ["Sc", 0.7378, 0.1133, 0.5139], ["N", 0.2745, 0.3583, 0.6575], ["N", 0.1754, 0.5034, 0.887], ["Er", 0.2148, 0.3567, 0.8398], ["O", 0.328, 0.4132, 0.5614], ["O", 0.6322, 0.1293, 0.4632], ["Er", 0.4399, 0.026, 0.7839], ["O", 0.4617, 0.3601, 0.7256], ["Sc", 0.0291, 0.674, 0.6072], ["Er", 0.2905, 0.2864, 0.7285], ["Sc", 0.7536, 0.5711, 0.7899], ["O", 0.7083, 0.6899, 0.4863], ["O", 0.838, 0.221, 0.6174], ["Sc", 0.2461, 0.5041, 0.6098], ["Er", 0.8011, 0.0195, 0.8626], ["Er", 0.7304, 0.155, 0.7707], ["N", 0.464, 0.8626, 0.6712], ["Sc", 0.5313, 0.7595, 0.619], ["O", 0.7032, 0.1474, 0.6877], ["O", 0.2541, 0.7778, 0.8647], ["O", 0.1525, 0.8026, 0.6157], ["Er", 0.5342, 0.4108, 0.7832], ["Er", 0.5271, 0.7929, 0.5068], ["Sc", 0.0238, 0.0917, 0.8], ["Er", 0.4127, 0.6231, 0.8532], ["N", 0.0016, 0.9868, 0.8595], ["N", 0.4074, 0.8586, 0.9614], ["Er", 0.2051, 0.5027, 0.5079], ["N", 0.995, 0.703, 0.8744], ["O", 0.6023, 0.6358, 0.6626], ["Sc", 0.6273, 0.7924, 0.825], ["Er", 0.4649, 0.4897, 0.6755], ["O", 0.7609, 0.593, 0.9369], ["Er", 0.0104, 0.0262, 0.9273], ["N", 0.3382, 0.3676, 0.4711], ["O", 0.5177, 0.0987, 0.6315], ["O", 0.9565, 0.9683, 0.6551], ["N", 0.4339, 0.9523, 0.4848], ["Er", 0.5048, 0.0361, 0.5638], ["Sc", 0.0033, 0.2362, 0.4936], ["Er", 0.2856, 0.7366, 0.671], ["Sc", 0.7492, 0.8188, 0.5645], ["O", 0.6638, 0.1264, 0.9833], ["Sc", 0.9936, 0.5295, 0.8587], ["O", 0.0207, 0.3836, 0.8229], ["Sc", 0.867, 0.7556, 0.9162], ["O", 0.1165, 0.9535, 0.779], ["O", 0.1499, 0.1688, 0.4659], ["Er", 0.0915, 0.8176, 0.8268], ["N", 0.1195, 0.6463, 0.4672], ["N", 0.145, 0.4463, 0.7344], ["N", 0.0283, 0.4172, 0.4937], ["O", 0.848, 0.1681, 0.9059], ["N", 0.5497, 0.4489, 0.5087], ["O", 0.673, 0.9468, 0.5291], ["O", 0.2089, 0.9001, 0.6942], ["O", 0.74, 0.821, 0.875], ["Sc", 0.0141, 0.3573, 0.7613], ["Er", 0.7323, 0.5618, 0.6191], ["Sc", 0.6585, 0.2255, 0.6242], ["O", 0.6821, 0.3328, 0.8807], ["O", 0.6377, 0.1879, 0.5606], ["O", 0.1954, 0.0756, 0.6235], ["O", 0.6365, 0.543, 0.7399], ["N", 0.4521, 0.8485, 0.5693], ["N", 0.3795, 0.6219, 0.6154], ["O", 0.9507, 0.4144, 0.9032], ["Er", 0.7571, 0.4147, 0.7095], ["O", 0.8869, 0.6534, 0.651], ["Er", 0.3391, 0.0221, 0.6679], ["O", 0.1543, 0.9007, 0.532], ["Sc", 0.0596, 0.9412, 0.7211], ["N", 0.3495, 0.4673, 0.8079], ["Sc", 0.7175, 0.2417, 0.9388], ["Er", 0.1515, 0.6899, 0.9155], ["O", 0.6077, 0.0419, 0.8924], ["O", 0.5045, 0.8431, 0.7807], ["Er", 0.0163, 0.7846, 0.5069], ["O", 0.1271, 0.5907, 0.6592], ["N", 0.349, 0.1548, 0.5446], ["O", 0.8241, 0.4591, 0.5704], ["O", 0.5048, 0.8053, 0.8753], ["Er", 0.2194, 0.2373, 0.591], ["O", 0.9114, 0.0703, 0.4932], ["N", 0.6348, 0.6509, 0.5683], ["O", 0.9428, 0.8091, 0.7203], ["N", 0.3788, 0.6262, 0.7177], ["O", 0.711, 0.8735, 0.7074], ["Er", 0.2811, 0.7656, 0.5639], ["O", 0.8596, 0.177, 0.8204]]}, "structure_after_r2scan": {"lattice_angstrom": [[11.336, 0.0, 0.0], [0.0, 11.336, 0.0], [0.0, 0.0, 32.321]], "sites_fractional": [["Ga", 0.9613, 0.9822, 0.437], ["Ga", 0.2565, 0.2792, 0.4353], ["Ga", 0.0134, 0.5144, 0.4505], ["Ga", 0.2092, 0.7154, 0.4325], ["Ga", 0.5001, 0.0204, 0.4416], ["Ga", 0.7372, 0.2252, 0.4385], ["Ga", 0.4762, 0.4607, 0.4568], ["Ga", 0.7553, 0.7627, 0.4382], ["As", 0.1186, 0.3911, 0.3939], ["As", 0.3751, 0.1361, 0.3945], ["As", 0.1232, 0.8826, 0.3966], ["As", 0.3812, 0.6178, 0.4022], ["As", 0.6217, 0.3775, 0.4019], ["As", 0.8713, 0.1247, 0.3916], ["As", 0.6189, 0.8815, 0.3968], ["As", 0.8722, 0.6178, 0.4], ["Ga", 0.0048, 0.2558, 0.3508], ["Ga", 0.2535, 0.0043, 0.3516], ["Ga", 0.9984, 0.7472, 0.3532], ["Ga", 0.2542, 0.5026, 0.3516], ["Ga", 0.5042, 0.254, 0.3519], ["Ga", 0.745, 0.9959, 0.35], ["Ga", 0.4975, 0.7489, 0.3535], ["Ga", 0.7487, 0.4983, 0.3537], ["As", 0.125, 0.125, 0.3069], ["As", 0.375, 0.375, 0.3069], ["As", 0.125, 0.625, 0.3069], ["As", 0.375, 0.875, 0.3069], ["As", 0.625, 0.125, 0.3069], ["As", 0.875, 0.375, 0.3069], ["As", 0.625, 0.625, 0.3069], ["As", 0.875, 0.875, 0.3069], ["Ga", 0.0, 0.0, 0.2631], ["Ga", 0.25, 0.25, 0.2631], ["Ga", 0.0, 0.5, 0.2631], ["Ga", 0.25, 0.75, 0.2631], ["Ga", 0.5, 0.0, 0.2631], ["Ga", 0.75, 0.25, 0.2631], ["Ga", 0.5, 0.5, 0.2631], ["Ga", 0.75, 0.75, 0.2631], ["As", 0.125, 0.375, 0.2192], ["As", 0.375, 0.125, 0.2192], ["As", 0.125, 0.875, 0.2192], ["As", 0.375, 0.625, 0.2192], ["As", 0.625, 0.375, 0.2192], ["As", 0.875, 0.125, 0.2192], ["As", 0.625, 0.875, 0.2192], ["As", 0.875, 0.625, 0.2192], ["Ga", 0.0, 0.25, 0.1754], ["Ga", 0.25, 0.0, 0.1754], ["Ga", 0.0, 0.75, 0.1754], ["Ga", 0.25, 0.5, 0.1754], ["Ga", 0.5, 0.25, 0.1754], ["Ga", 0.75, 0.0, 0.1754], ["Ga", 0.5, 0.75, 0.1754], ["Ga", 0.75, 0.5, 0.1754], ["As", 0.125, 0.125, 0.1315], ["As", 0.375, 0.375, 0.1315], ["As", 0.125, 0.625, 0.1315], ["As", 0.375, 0.875, 0.1315], ["As", 0.625, 0.125, 0.1315], ["As", 0.875, 0.375, 0.1315], ["As", 0.625, 0.625, 0.1315], ["As", 0.875, 0.875, 0.1315], ["Ga", 0.0092, 0.9959, 0.0863], ["Ga", 0.2484, 0.2467, 0.0862], ["Ga", 0.9939, 0.503, 0.0882], ["Ga", 0.2539, 0.7481, 0.0878], ["Ga", 0.4996, 1.0, 0.0858], ["Ga", 0.7505, 0.2525, 0.0845], ["Ga", 0.5085, 0.493, 0.0865], ["Ga", 0.7515, 0.7451, 0.0865], ["As", 0.105, 0.3652, 0.0472], ["As", 0.3728, 0.1221, 0.0367], ["As", 0.1417, 0.8719, 0.0402], ["As", 0.3784, 0.618, 0.0431], ["As", 0.6327, 0.3832, 0.038], ["As", 0.8822, 0.1176, 0.0429], ["As", 0.6298, 0.8716, 0.0424], ["As", 0.8775, 0.6252, 0.0393], ["Ga", 0.9702, 0.2596, 0.9941], ["Ga", 0.2907, 0.9575, 0.9901], ["Ga", 0.0394, 0.7196, 0.0003], ["Ga", 0.2238, 0.5028, 0.0096], ["Ga", 0.5313, 0.2237, 0.9978], ["Ga", 0.7613, 0.9948, 0.9977], ["Ga", 0.4719, 0.7766, 0.004], ["Ga", 0.7824, 0.4962, 0.9855], ["O", 0.4985, 0.5321, 0.9054], ["O", 0.3209, 0.275, 0.8908], ["N", 0.9306, 0.8038, 0.5702], ["O", 0.2278, 0.0214, 0.9389], ["O", 0.647, 0.3945, 0.6515], ["Sc", 0.4055, 0.4024, 0.9289], ["O", 0.7229, 0.3462, 0.7641], ["O", 0.8301, 0.3396, 0.9742], ["O", 0.0212, 0.8102, 0.9509], ["O", 0.3705, 0.6546, 0.5199], ["O", 0.2738, 0.3818, 0.9693], ["Sc", 0.4639, 0.5574, 0.5581], ["Sc", 0.6114, 0.9716, 0.6677], ["N", 0.6957, 0.8708, 0.6243], ["O", 0.1464, 0.5988, 0.5687], ["Sc", 0.9333, 0.331, 0.5793], ["O", 0.3739, 0.1031, 0.7311], ["Er", 0.5068, 0.1965, 0.8707], ["Sc", 0.272, 0.5648, 0.7638], ["Sc", 0.8349, 0.8246, 0.6633], ["N", 0.5154, 0.2679, 0.9417], ["O", 0.7774, 0.7531, 0.7919], ["O", 0.8272, 0.2193, 0.4888], ["N", 0.8031, 0.9311, 0.9459], ["O", 0.0463, 0.198, 0.5572], ["Sc", 0.8663, 0.3155, 0.8642], ["Sc", 0.2507, 0.2019, 0.9477], ["Er", 0.0268, 0.6329, 0.7265], ["Sc", 0.0977, 0.4108, 0.6742], ["Sc", 0.0998, 0.4266, 0.9385], ["O", 0.1332, 0.6788, 0.7783], ["O", 0.0708, 0.3862, 0.6108], ["Er", 0.3564, 0.9195, 0.893], ["Er", 0.7197, 0.5412, 0.5189], ["N", 0.6054, 0.6062, 0.8319], ["O", 0.8208, 0.495, 0.844], ["Sc", 0.6333, 0.9096, 0.9206], ["O", 0.4019, 0.0489, 0.8473], ["O", 0.944, 0.3247, 0.7006], ["Sc", 0.8084, 0.8939, 0.7573], ["Sc", 0.4234, 0.3062, 0.5248], ["Er", 0.545, 0.7318, 0.7253], ["N", 0.1194, 0.5882, 0.9754], ["N", 0.0793, 0.223, 0.9513], ["O", 0.1359, 0.2209, 0.7743], ["O", 0.8943, 0.5238, 0.7503], ["N", 0.9085, 0.0592, 0.7444], ["O", 0.5499, 0.2091, 0.8033], ["Sc", 0.6763, 0.5172, 0.8853], ["O", 0.8757, 0.8556, 0.4587], ["Er", 0.8899, 0.1446, 0.6782], ["O", 0.6965, 0.9902, 0.7995], ["Er", 0.0664, 0.9585, 0.6006], ["Er", 0.2509, 0.0379, 0.5029], ["Sc", 0.7046, 0.1149, 0.5179], ["N", 0.2691, 0.3547, 0.6589], ["N", 0.18, 0.509, 0.8888], ["Er", 0.2231, 0.3727, 0.8426], ["O", 0.3256, 0.4163, 0.5629], ["O", 0.6169, 0.1291, 0.4641], ["Er", 0.4675, 0.0295, 0.7858], ["O", 0.4463, 0.373, 0.7296], ["Sc", 0.0236, 0.6728, 0.6072], ["Er", 0.2876, 0.2803, 0.7273], ["Sc", 0.7572, 0.5812, 0.7933], ["O", 0.6882, 0.7085, 0.487], ["O", 0.8343, 0.2275, 0.6179], ["Sc", 0.2416, 0.5007, 0.6123], ["Er", 0.8064, 0.0272, 0.8603], ["Er", 0.7391, 0.1624, 0.7707], ["N", 0.4605, 0.8591, 0.6731], ["Sc", 0.5256, 0.7572, 0.6211], ["O", 0.7047, 0.1386, 0.6849], ["O", 0.2558, 0.7819, 0.8667], ["O", 0.1494, 0.7981, 0.6187], ["Er", 0.5376, 0.4128, 0.7837], ["Er", 0.5153, 0.803, 0.5105], ["Sc", 0.0255, 0.0905, 0.7985], ["Er", 0.4225, 0.6288, 0.8566], ["N", 0.0037, 0.9893, 0.8591], ["N", 0.4088, 0.8656, 0.9617], ["Er", 0.1987, 0.5057, 0.5106], ["N", 0.9971, 0.7054, 0.8751], ["O", 0.599, 0.632, 0.6646], ["Sc", 0.6293, 0.7968, 0.8282], ["Er", 0.461, 0.492, 0.6773], ["O", 0.7652, 0.5935, 0.9374], ["Er", 0.0091, 0.0333, 0.9262], ["N", 0.3381, 0.3766, 0.473], ["O", 0.5105, 0.0953, 0.6349], ["O", 0.9546, 0.9691, 0.657], ["N", 0.4185, 0.9519, 0.4849], ["Er", 0.486, 0.0399, 0.5702], ["Sc", 0.0157, 0.2203, 0.4954], ["Er", 0.2828, 0.7372, 0.6722], ["Sc", 0.7457, 0.8221, 0.5666], ["O", 0.6557, 0.1175, 0.9839], ["Sc", 0.9962, 0.5315, 0.8598], ["O", 0.0322, 0.3837, 0.8251], ["Sc", 0.8697, 0.7628, 0.9169], ["O", 0.1067, 0.9464, 0.7784], ["O", 0.1684, 0.1778, 0.4676], ["Er", 0.0954, 0.8185, 0.8282], ["N", 0.1101, 0.653, 0.4722], ["N", 0.1489, 0.4476, 0.7366], ["N", 0.0287, 0.4085, 0.496], ["O", 0.8599, 0.1661, 0.9054], ["N", 0.5503, 0.4525, 0.5116], ["O", 0.6578, 0.9486, 0.5332], ["O", 0.2076, 0.8988, 0.6953], ["O", 0.7437, 0.8405, 0.8765], ["Sc", 0.018, 0.3574, 0.7634], ["Er", 0.726, 0.5577, 0.6209], ["Sc", 0.6566, 0.2258, 0.6284], ["O", 0.6876, 0.3312, 0.8828], ["O", 0.6146, 0.1916, 0.5624], ["O", 0.1974, 0.0768, 0.6282], ["O", 0.6383, 0.5525, 0.744], ["N", 0.4422, 0.8499, 0.5731], ["N", 0.3767, 0.6195, 0.618], ["O", 0.9555, 0.4185, 0.905], ["Er", 0.7633, 0.4346, 0.7114], ["O", 0.8768, 0.6519, 0.6485], ["Er", 0.3403, 0.0192, 0.6726], ["O", 0.1629, 0.9013, 0.54], ["Sc", 0.0537, 0.94, 0.72], ["N", 0.3608, 0.4801, 0.8126], ["Sc", 0.7127, 0.2223, 0.9361], ["Er", 0.1512, 0.6939, 0.916], ["O", 0.6307, 0.0685, 0.8942], ["O", 0.5099, 0.8409, 0.7818], ["Er", 0.0111, 0.8241, 0.5074], ["O", 0.1213, 0.5913, 0.6618], ["N", 0.3398, 0.157, 0.5474], ["O", 0.8213, 0.4676, 0.5708], ["O", 0.5099, 0.8151, 0.8786], ["Er", 0.2132, 0.235, 0.5943], ["O", 0.0082, 0.0176, 0.4913], ["N", 0.6322, 0.6511, 0.5696], ["O", 0.9404, 0.8043, 0.721], ["N", 0.3771, 0.6287, 0.7179], ["O", 0.7063, 0.8667, 0.7092], ["Er", 0.2745, 0.762, 0.5664], ["O", 0.8626, 0.1834, 0.8196]]}, "definitions": "The barrier for holes is the channel's valence edge less the insulator's, and that for electrons is the insulator's conduction edge less the channel's. By our own rule, the glass's valence edge passes over one filled level for every 20 anions, which in oxides usually puts it 0.2 to 0.7 eV under the highest, and with nitrogen can put it further. Its conduction edge passes over up to as many empty levels that are spread over fewer than ten atoms.", "run_times": ["r²SCAN and HSE06 on the channel's crystal in our DFT code (8 atoms): 46 s on 16 vCPUs (Intel Xeon).", "melt, quench and vibrations of the glass with PET-MAD, 6 runs (106 atoms): 970 to 2,035 s each on 4 vCPUs (Intel Xeon).", "r²SCAN relaxation of the glass in our DFT code, 6 runs (106 atoms): 357 to 1,225 s each on 16 vCPUs (AMD EPYC, Intel Xeon).", "levels of the glass in our DFT code, once with HSE06 and twice with dielectric-dependent PBE0, 6 runs (106 atoms): 338 to 876 s each on 16 vCPUs (AMD EPYC, Intel Xeon).", "melt and quench of the insulator on the channel with PET-MAD, 10 runs (232 atoms): 722 to 2,014 s each on 16 vCPUs (AMD EPYC, Intel Xeon).", "r²SCAN relaxation of the stack in our DFT code, 10 runs (232 atoms): 380 to 943 s each on 16 vCPUs (AMD EPYC, Intel Xeon)."]}